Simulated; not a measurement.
{"formula": "Na7Al(CO3)2(HCO3)2F4", "space_group": "P-1", "property": "orbital make-up of the electronic states", "method": {"name": "r²SCAN, with Löwdin's projections of the states", "program": "our DFT code", "known_error": "In our tests on 61 crystals, our DFT code and VASP agreed within 0.05 eV on a centre and 1 point on a share nine times in ten, but another choice of orbitals often changes a share by 10 to 60% of itself, and typically moves a centre by 0.1 eV, or by 0.3 for an early metal's d and 0.7 for a metal's p."}, "notes": ["Our DFT code projects the states on free atoms' orbitals, made orthogonal by Löwdin's method, and our own script averages over energy, so counts and shares are approximate.", "A shell's centre is the mean energy of the middle 80% of its filled states, over all its element's atoms, and its marks are the means around their 10% and 90% points. Its count includes its share of the bonds, so a formally empty shell has one too.", "What a shell has below the lowest energy that is counted, as in the 2s bands of N, O and F, is left out, so its count can be short.", "Energies are from the valence-band top, and states are counted down to −12 eV. A shell may have gaps between its marks, so its centre is a mean and needn't be a level. Weight in a distant band can pull a mark far out, and the centre too.", "The shares of the highest filled and the lowest empty state are means over any states that are degenerate with them. Those within 0.3 eV can differ, since a flatter band nearby can outweigh that state.", "The remaining notes are on the crystal's structure and ground state.", "The gap in r²SCAN is typically 20 to 30% too narrow, by our tests."], "caution": "Some of these results are doubtful; see the notes after them.", "structure": {"cell": {"a": 6.418, "b": 6.602, "c": 8.791, "alpha": 80.32, "beta": 82.55, "gamma": 61.93}, "sites": [["Na", "1a", 0, 0, 0], ["Na", "1c", 0, 0.5, 0], ["Na", "1d", 0.5, 0, 0], ["Na", "2i", 0.3414, 0.3849, 0.6418], ["Na", "2i", 0.3417, 0.8813, 0.6439], ["Al", "1e", 0.5, 0.5, 0], ["H", "2i", -0.0026, 0.7636, 0.5075], ["C", "2i", 0.1754, 0.1126, 0.2998], ["C", "2i", 0.1845, 0.6119, 0.2851], ["O", "2i", 0.0291, 0.7662, 0.6184], ["O", "2i", 0.0273, 0.2591, 0.6615], ["O", "2i", 0.16, 0.132, 0.1568], ["O", "2i", 0.2164, 0.6082, 0.1354], ["O", "2i", 0.3534, 0.4946, 0.3733], ["O", "2i", 0.3596, 0.9929, 0.3732], ["F", "2i", 0.3596, 0.3921, 0.8916], ["F", "2i", 0.3661, 0.7864, 0.8935]], "relaxed_in": "r²SCAN", "starting_structure": "a measured one from the Crystallography Open Database"}, "values": {"filled_shells": {"Al 3p": {"electrons_per_atom": 0.6, "centre_eV": -5.41, "lower_mark_eV": -8.1, "upper_mark_eV": -2.9}, "H 1s": {"electrons_per_atom": 0.4, "centre_eV": -8.06, "lower_mark_eV": -9.6, "upper_mark_eV": -3.6}, "C 2p": {"electrons_per_atom": 1.4, "centre_eV": -5.8, "lower_mark_eV": -7.4, "upper_mark_eV": -4.6}, "O 2p": {"electrons_per_atom": 4.8, "centre_eV": -3.08, "lower_mark_eV": -7.3, "upper_mark_eV": -0.5}, "F 2p": {"electrons_per_atom": 5.7, "centre_eV": -3.58, "lower_mark_eV": -4.9, "upper_mark_eV": -2.4}}, "shares_within_0.3_eV_of_the_valence_band_top_percent": {"O 2p": 98, "F 2p": 1, "the rest": 1}, "shares_within_0.3_eV_of_the_conduction_band_bottom_percent": {"C 2p": 16, "O 2p": 11, "H 1s": 1, "Al 3p": 1, "the rest": 72}, "shares_of_the_highest_filled_state_percent": {"O 2p": 98, "the rest": 1}, "shares_of_the_lowest_empty_state_percent": {"H 1s": 2, "the rest": 98}}, "ground_state": {"method": "r²SCAN", "program": "our DFT code", "energy_above_hull_meV_per_atom": 0, "magnetic_order": "none"}, "notes_on_the_results": {"notes": ["The rest of the states lies in shells that aren't named, such as most elements' outer s, or in no orbital, as between the atoms. At the conduction-band bottom it is so large that the named shells are a poor description. Most metals' empty p shells aren't projected on, so their neighbours' counts and shares take in part of that weight."]}, "run_times": {"this_property": ["Our DFT code, r²SCAN single point with density of states (30 atoms, 75 k-points, 700-point k-mesh for the density of states): 79 s on 16 vCPUs (AMD EPYC)."]}}